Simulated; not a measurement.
{"title": "On Ru(0001) with an adatom, one Ru atom takes 1 CO", "sort": "ligands on a metal's adatom", "process": "A model of a step in thermal atomic layer etching. Materials and reagents are varied systematically, so this pair needn't be a known or workable etch.", "surface": "Ru(0001) with an adatom. The reacting atom is the added Ru. It starts with 3 Ru as neighbours.", "notation": "Each energy is that of its equation's right side less the left, so it's negative where energy is released. What isn't in square brackets is a gas.", "series": [{"series": "On metals with an adatom, a metal atom takes 1 CO", "what_changes": "the surface", "here": "Ru(0001) with an adatom"}, {"series": "On Ru(0001) with an adatom, one Ru atom takes one CO after another", "what_changes": "their number", "here": 1}], "method": {"slab": "The slab was cut from the crystal at r²SCAN+rVV10's lattice, with 3 atomic layers, of which the lowest is held at the bulk's places. One further atom sits where the crystal would go on. For this record DFT relaxed all but the 25 held atoms of the slab's 76 (Ru₇₆), in a periodic cell of 13.49 by 13.49 Å at 60° (1.57 nm²) that is 25 Å high.", "dft": "Plane-wave PAW DFT in our DFT code, with a cutoff of 570 eV (around which the plane waves fade out), a 3×3 mesh of k-points centred on Γ, Gaussian smearing of 0.1 eV and a dipole correction. Each gas is one molecule in a box, at the same cutoff. Structures were converged on r²SCAN+rVV10's own forces, to 0.03 eV/Å unless a doubt says otherwise, by our optimiser, in which a learned potential only chooses the next point. Each energy is then a single point with a search for lower electronic states, magnetic ones included. The values in rev-vdW-DF2 and RPBE are such single points on r²SCAN+rVV10's structures, and not those methods' own minima or saddles. RPBE has no dispersion term, so can put a state that dispersion binds, as it does a large adsorbed molecule, far too high.", "search": "Each changed surface was searched with the potential PET-MAD-S 1.6, learned from r²SCAN without spin, with D3(BJ) added, in 144 relaxations from random starts, short hot dynamics and ligands placed anew. The lowest forms were then annealed and ranked again by a second learned potential, for further starts. Only forms in which every ligand is whole and bonded to the reacting atom, and no other metal atom has moved by over 1.6 Å, were counted. Each ligand also had to be no more than 0.3 Å further from the adatom than from the terrace. Molecules' shapes and spins were searched with the learned potential OrbMol-v2. DFT relaxed the lowest one or few of each, and its own lowest is given. A lower form may exist.", "crystal": "The bulk crystal is Ru in the space group P6_3/mmc, relaxed in r²SCAN+rVV10, with a 20×20×11 mesh of k-points."}, "known_errors": ["This sort of step hasn't been checked against measurements on surfaces.", "A search with twice the effort and another seed led DFT to a form of one of the changed surfaces over 0.1 eV lower in 11 of 46 repeated cases (by up to 1.33 eV). Those repeats were made without any deeper search. On halides, slabs with 1.5 to 2.1 times the atoms changed 12 cases' energies by 0.076 eV on average (2.1% of their mean size), and by at most 0.22. VASP, on the same structures and where it found the same total moments, changed 26 cases' energies by 0.035 eV on average (1.3% of their mean size), and by at most 0.18. A finer k-mesh changed 24 cases' energies by 0.007 eV on average (0.2% of their mean size), and by at most 0.08.", "Molecules and crystals passed our check of the changes between like cases, against measured or tabulated enthalpies, which include the vibrations that these energies lack. r²SCAN+rVV10's mean errors, with their shares of the enthalpies' mean size, were 0.17 eV (5%) for 19 sublimations of halides, 0.10 eV (9%) for 13 gaseous dimers and adducts, 0.31 eV (33%) for 9 gas reactions that each exchange two to four F for Cl (half of it from InF₃ alone) and 0.33 eV (35%) for 4 reactions that form gaseous acetylacetonates. In the first two groups its values mostly lie above the enthalpies. On r²SCAN+rVV10's structures the four shares were 4, 8, 50 and 52% in HSE06-D3(BJ); 11, 10, 39 and 46% in rev-vdW-DF2; 43, 42, 41 and 53% in RPBE; 4, 5, 35 and 24% in ωB97M-V.", "No carbonyl was checked against measurements, and these methods may all bind CO far too strongly. The hybrids bind two CO to gaseous CoCl₂, NiCl₂ and CuCl 24 to 59% more weakly than r²SCAN+rVV10 does.", "Energies are electronic ones, extrapolated to no smearing, with no zero-point, thermal or entropy terms and no spin–orbit coupling. They hold for this slab and coverage, and the slab's size wasn't varied for this case.", "These are differences between minima. No barrier was calculated, nor any decomposition of the ligands, and each gas is the one written molecule, though some would condense or form larger ones."], "doubts": ["Some of these results are doubtful; see the notes after them."], "values": [{"quantity": "energy to take up the last ligand", "definition": "[the starting surface] + CO → [the surface with 1 CO on its Ru atom]", "eV": {"r²SCAN+rVV10": -1.97, "rev-vdW-DF2": -1.85, "RPBE": -1.4}, "agreement": "The 2 methods with dispersion agree on the sign, and span 0.12 eV, or 6% of r²SCAN+rVV10's value. RPBE, without dispersion, has the same sign as r²SCAN+rVV10."}, {"quantity": "energy for the atom to leave with its ligands", "definition": "[the surface with 1 CO on its Ru atom] → [the surface without its Ru atom] + Ru(CO)", "eV": {"r²SCAN+rVV10": 4.41, "rev-vdW-DF2": 4.5, "RPBE": 3.27}, "agreement": "The 2 methods with dispersion agree on the sign, and span 0.09 eV, or 2% of r²SCAN+rVV10's value. RPBE, without dispersion, has the same sign as r²SCAN+rVV10."}, {"quantity": "energy of the whole removal from this site", "definition": "[the starting surface] + CO → [the surface without its Ru atom] + Ru(CO)", "eV": {"r²SCAN+rVV10": 2.44, "rev-vdW-DF2": 2.65, "RPBE": 1.87}, "agreement": "The 2 methods with dispersion agree on the sign, and span 0.21 eV, or 9% of r²SCAN+rVV10's value. RPBE, without dispersion, has the same sign as r²SCAN+rVV10."}, {"quantity": "energy of the whole removal from the bulk crystal", "definition": "[one Ru atom's share of the bulk crystal] + CO → Ru(CO)", "eV": {"r²SCAN+rVV10": 4.18, "rev-vdW-DF2": 4.38, "RPBE": 3.46}, "agreement": "The 2 methods with dispersion agree on the sign, and span 0.20 eV, or 5% of r²SCAN+rVV10's value. RPBE, without dispersion, has the same sign as r²SCAN+rVV10."}], "notes": ["In rev-vdW-DF2 the atoms' moments differ much from r²SCAN+rVV10's in the starting surface.", "In RPBE the atoms' moments differ much from r²SCAN+rVV10's in the starting surface."], "states": {"about": "All of these are r²SCAN+rVV10's, unless a key names another method. An atom's number is its place in the cell, and a bonded neighbour is any atom within about 1.3 times the sum of the covalent radii. Atoms' moments are Hirshfeld's. Where a molecule has no bound empty level, its LUMO is a state of its box. A d band's centre is taken from 10 eV below the Fermi level to 5 eV above. The dipole is the whole cell's, and is positive where its positive end is on top. Numbers differ from state to state. Positions are those of the reacting atom, its ligands and their bonded neighbours, or of the atoms around a vacancy, with the vacuum along +z.", "each": [{"state": "the starting surface", "formula": "Ru₇₆", "bonded_neighbours_Å": {"Ru76": "Ru69 2.41, Ru64 2.41, Ru68 2.41"}, "bonds_that_tie_it_to_the_surface_Å": {"Ru76": [2.41, 2.41, 2.41]}, "bader_charges_e": {"Ru76": 0.0}, "moments_muB": {"cell": 2.05, "Ru76": 1.57}, "work_function_eV": 4.77, "d_band_centres_from_the_fermi_level_eV": {"Ru76": -1.47}, "dipole_e_Å": 0.26, "positions_Å": "Ru64 10.79 4.57 10.15; Ru68 9.35 7.06 10.15; Ru69 12.23 7.06 10.15; Ru76 10.79 6.23 11.90"}, {"state": "the surface with 1 CO on its Ru atom", "formula": "Ru₇₆CO", "other_starts_relaxed_by_dft_lie_higher_by_eV": [0.0, 0.0, 0.18], "bonded_neighbours_Å": {"Ru76": "C77 2.00, Ru68 2.39, Ru69 2.39, Ru64 2.60"}, "bonds_that_tie_it_to_the_surface_Å": {"Ru76": [2.39, 2.39, 2.6]}, "ligands'_bonds_to_metal_atoms_Å": ["CO: C77–Ru64 2.00, C77–Ru76 2.00"], "rise_from_its_starting_place_Å": 0.06, "bader_charges_e": {"Ru76": 0.14, "C77": 0.74, "sum over the ligands": -0.42}, "work_function_eV": 5.01, "d_band_centres_from_the_fermi_level_eV": {"Ru76": -1.37}, "dipole_e_Å": 0.05, "positions_Å": "Ru64 10.79 4.58 10.18; Ru68 9.35 7.06 10.14; Ru69 12.23 7.06 10.14; Ru76 10.79 6.48 11.96; C77 10.79 4.49 12.18; O78 10.78 3.86 13.17"}, {"state": "CO", "formula": "CO", "bader_charges_e": {"C1": 1.21}}, {"state": "the surface without its Ru atom", "formula": "Ru₇₅", "work_function_eV": 5.07, "dipole_e_Å": 0.0}, {"state": "Ru(CO)", "formula": "RuCO", "other_starts_relaxed_by_dft_lie_higher_by_eV": [0.0, 0.0], "bonded_neighbours_Å": {"Ru1": "C2 1.78"}, "bader_charges_e": {"Ru1": 0.3, "C2": 0.9}, "moments_muB": {"molecule": 2.0, "Ru1": 2.0}, "homo_lumo_gap_eV": {"r²SCAN+rVV10": 1.19}, "positions_Å": "Ru1 7.15 8.50 9.05; C2 8.20 7.88 7.75; O3 8.89 7.48 6.90"}]}, "notes_on_the_results": {"doubts": ["The program warned of the electronic state or energy of the surface with 1 CO on its Ru atom (unconfirmed state)."]}, "run_times": ["r²SCAN+rVV10 relaxation in our DFT code, with the learned potential PET-MAD choosing the steps, 5 runs (76 to 78 atoms): 628 to 2,976 s each on 32 vCPUs (AMD EPYC, Intel Xeon).", "r²SCAN+rVV10 single point in our DFT code, with a search for lower electronic states, 5 runs (76 to 78 atoms): 625 to 2,818 s each on 32 vCPUs (AMD EPYC).", "rev-vdW-DF2 single point in our DFT code, with a search for lower electronic states (76 atoms): 270 s on 32 vCPUs (AMD EPYC).", "RPBE single point in our DFT code, with a search for lower electronic states (76 atoms): 282 s on 32 vCPUs (AMD EPYC).", "search for low forms with the learned potential PET-MAD and D3(BJ), 2 runs (75 to 78 atoms): 1,035 to 1,052 s each on 16 vCPUs (AMD EPYC).", "anneals by molecular dynamics, and relaxations with a learned potential, and not DFT, 2 runs (75 to 78 atoms): 96 to 162 s each on one shared H100.", "rev-vdW-DF2 single point in our DFT code, with a search for lower electronic states, 2 runs (75 to 78 atoms): 595 to 1,002 s each on 16 vCPUs (AMD EPYC).", "RPBE single point in our DFT code, with a search for lower electronic states, 2 runs (75 to 78 atoms): 503 to 862 s each on 16 vCPUs (AMD EPYC).", "search for a molecule's low forms with the learned potential OrbMol-v2, 2 runs (3 atoms): 7 to 30 s each on 8 vCPUs (AMD EPYC).", "r²SCAN+rVV10 relaxation of a molecule in our DFT code, with the learned potential OrbMol-v2 choosing the steps, 4 runs (2 to 3 atoms): 11 to 189 s each on 16 vCPUs (AMD EPYC, Intel Xeon).", "r²SCAN+rVV10 single point of a molecule in our DFT code, with a search for lower electronic states, 4 runs (2 to 3 atoms): 36 to 179 s each on 8 vCPUs (AMD EPYC).", "rev-vdW-DF2 single point of a molecule in our DFT code, with a search for lower electronic states, 2 runs (2 to 3 atoms): 18 to 93 s each on 8 vCPUs (AMD EPYC).", "RPBE single point of a molecule in our DFT code, with a search for lower electronic states, 2 runs (2 to 3 atoms): 11 to 47 s each on 8 vCPUs (AMD EPYC).", "r²SCAN+rVV10 relaxation in our DFT code, with the learned potential PET-MAD choosing the steps (75 atoms): 186 s on 16 vCPUs (AMD EPYC).", "r²SCAN+rVV10 single point in our DFT code, with a search for lower electronic states (75 atoms): 2,138 s on 16 vCPUs (AMD EPYC).", "r²SCAN+rVV10 single point of the bulk crystal in our DFT code, with a search for lower electronic states (2 atoms): 7 s on 16 vCPUs (AMD EPYC).", "rev-vdW-DF2 single point of the bulk crystal in our DFT code, with a search for lower electronic states (2 atoms): 6 s on 16 vCPUs (AMD EPYC).", "RPBE single point of the bulk crystal in our DFT code, with a search for lower electronic states (2 atoms): 5 s on 16 vCPUs (AMD EPYC)."]}